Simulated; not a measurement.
{"material": "amorphous C₄₉N₂₈Si₂₃ at 2.348 g/cm³", "family": "covalent amorphous films", "design": {"base": "C", "second": "N", "second_percent": 28, "third": "Si", "third_percent": 23, "fourth": null, "fourth_percent": 0, "packing": 74}, "nominal_atomic_percent": {"C": 49.0, "N": 28.0, "Si": 23.0}, "method": "One cell of this glass, which learned potentials quenched from the melt and DFT then relaxed. One cell's values scatter about the glass's. Springs hindered gas molecules from forming while it was hot, and where there is Si they also hinder any O from bonding to C or H. The density is an input. So fast a quench leaves far more dangling bonds than a real film has, and the composition may really crystallise or unmix. VASP then calculated the cells in r²SCAN+rVV10 at one k-point, without spin. A learned potential proposes how the ions follow a strain or a field, and directions in which it slides are pinned. That can leave one cell's modulus a fifth too high. The moduli are Voigt's averages, an upper bound. Neighbours are counted within 0.4 Å of the sum of their covalent radii but not across four-membered rings, and their means are over the atoms other than hydrogen. The mean bond length averages each kind of bond's median, and leaves out bonds to hydrogen. The formation energy is from the elements' crystals and molecules, with no correction. The electrons' responses are plain r²SCAN's. The spectrum is of independent electrons on a finer mesh, with the empty bands raised by HSE06's shift. The index is at 633 nm, from ε∞ in a finite field, with that spectrum's dispersion.", "check_against_measurements": {"summary": "Against measurements on deposited films, at their measured densities, this method's mean error, and its root-mean-square error in a change, were: Young's modulus 15% high and 31% (9 cases, and 4 with no value); index 31% high and 76% (10 cases, and 7 with no value); dielectric constant κ 4% low and 23% (13 cases, and 1 with no value). Over amorphous materials of all sorts, they were 1% high and 2% for 50 bond lengths, and 1% high and 13% for 53 coordination numbers. The index did no better than predicting no change. No formation energy or thermal conductivity was compared.", "properties": {"Young's modulus": {"bar": "missed, with an error in a change of 31%, against a bar of 22% and 143% for predicting no change", "least_change_taken_as_resolved": "37%"}, "dielectric constant κ": {"bar": "missed, with an error in a change of 23%, against a bar of 15% and 40% for predicting no change", "least_change_taken_as_resolved": "27%"}, "mean bond length": {"bar": "missed, with an error in a change of 2.7% among films, against a bar of 2% and 22% for predicting no change", "least_change_taken_as_resolved": "4%"}, "mean coordination number": {"bar": "missed, with an error in a change of 13% (15% among films), against a bar of 10% and 69% for predicting no change", "least_change_taken_as_resolved": "17%"}}, "failed": {"refractive index": "an error in a change of 76%, against a bar of 3.5% and 18% for predicting no change"}}, "caution": "Some of these results are doubtful; see the notes after them.", "atoms_in_the_cell": {"C": 49, "N": 28, "Si": 23}, "density_g_per_cm3": 2.348, "youngs_modulus_gpa": 207.757, "mean_coordination": 3.2, "mean_bond_length_angstrom": 1.652, "formation_energy_ev_per_atom": 0.002, "pressure_gpa": -8.215, "bulk_modulus_gpa": 120.786, "shear_modulus_gpa": 85.615, "electronic_dielectric_constant": 7.199, "hse06_gap_between_levels_at_gamma_ev": 0.829, "failures": [], "structure_from_the_learned_potential": {"cubic_cell_side_angstrom": 10.478, "positions_angstrom": {"C": [[7.414, 8.222, 4.786], [9.832, 7.705, 4.819], [7.712, 5.061, 9.698], [8.215, 5.757, 5.095], [5.938, 9.028, 6.307], [2.68, 2.919, 8.893], [4.451, 4.915, 7.304], [7.759, 7.628, 0.931], [3.665, 6.506, 8.758], [4.39, 3.839, 6.423], [10.338, 9.825, 5.562], [5.523, 2.151, 9.845], [2.452, 6.1, 0.228], [6.733, 6.648, 0.993], [7.498, 3.78, 9.281], [9.343, 4.795, 4.924], [5.326, 3.29, 3.672], [2.523, 3.379, 1.008], [10.22, 9.051, 4.424], [6.709, 5.529, 0.132], [3.066, 3.135, 6.361], [8.563, 7.21, 4.943], [6.378, 7.729, 5.75], [6.914, 5.34, 5.495], [0.849, 0.152, 6.267], [5.168, 6.143, 7.11], [5.629, 6.772, 1.905], [6.164, 3.306, 9.815], [3.072, 4.567, 0.173], [8.842, 5.676, 9.025], [2.331, 2.708, 7.469], [0.826, 2.43, 7.473], [9.159, 6.973, 9.216], [2.213, 3.628, 2.322], [3.591, 5.156, 8.41], [0.236, 1.301, 6.781], [10.457, 9.405, 3.037], [7.288, 9.695, 5.641], [0.141, 5.152, 5.265], [2.868, 7.083, 9.811], [8.067, 8.501, 2.098], [4.469, 5.997, 1.668], [5.792, 7.71, 2.983], [5.681, 4.583, 0.109], [7.097, 8.237, 3.258], [9.58, 9.09, 2.021], [6.128, 6.422, 6.102], [4.482, 4.96, 0.695], [9.352, 3.399, 1.932]], "N": [[2.485, 3.253, 5.035], [6.838, 2.201, 5.643], [7.928, 1.071, 3.178], [5.675, 0.261, 1.45], [2.811, 0.873, 2.937], [3.277, 9.375, 8.049], [8.864, 9.351, 8.108], [0.956, 7.928, 7.132], [5.248, 0.323, 4.164], [8.375, 7.881, 10.15], [5.952, 9.638, 9.247], [3.328, 0.207, 10.342], [0.44, 1.621, 3.539], [9.58, 4.281, 1.222], [2.345, 6.42, 5.168], [0.847, 0.743, 0.862], [0.116, 3.28, 8.157], [3.084, 9.021, 5.319], [4.773, 7.98, 3.863], [9.285, 1.313, 6.614], [8.998, 3.414, 4.668], [2.239, 7.802, 2.723], [4.656, 7.107, 7.967], [0.704, 9.198, 9.63], [3.072, 4.153, 9.242], [8.347, 0.092, 0.165], [4.93, 2.604, 2.808], [2.116, 4.889, 2.87]], "Si": [[0.715, 6.828, 5.751], [4.716, 9.353, 4.929], [7.464, 0.06, 1.731], [10.145, 10.001, 0.403], [3.014, 7.692, 4.173], [2.306, 1.722, 0.061], [6.869, 0.77, 4.618], [8.819, 10.097, 6.58], [8.424, 2.763, 6.186], [9.316, 2.269, 3.387], [5.934, 3.69, 5.408], [10.284, 8.267, 8.426], [1.128, 0.363, 2.53], [9.015, 3.935, 8.146], [2.03, 2.323, 3.639], [4.544, 0.832, 2.693], [2.509, 9.145, 9.641], [2.132, 9.287, 6.726], [1.836, 4.867, 4.6], [5.102, 0.445, 10.243], [4.993, 8.904, 7.954], [7.761, 9.418, 9.454], [2.626, 6.376, 2.011]]}}, "structure_relaxed_by_dft": {"cubic_cell_side_angstrom": 10.478, "positions_angstrom": {"C": [[7.44, 8.203, 4.785], [9.831, 7.701, 4.795], [7.656, 5.051, 9.656], [8.241, 5.74, 5.144], [5.936, 9.042, 6.287], [2.691, 2.913, 8.897], [4.437, 4.933, 7.284], [7.825, 7.539, 0.965], [3.658, 6.515, 8.768], [4.436, 3.759, 6.454], [10.365, 9.846, 5.569], [5.368, 2.183, 9.899], [2.395, 6.095, 0.22], [6.719, 6.627, 0.979], [7.422, 3.733, 9.283], [9.368, 4.793, 4.975], [5.478, 3.4, 3.596], [2.489, 3.397, 1.013], [10.245, 9.05, 4.445], [6.659, 5.545, 0.079], [3.084, 3.109, 6.363], [8.585, 7.205, 4.96], [6.389, 7.724, 5.748], [6.941, 5.351, 5.529], [0.871, 0.196, 6.239], [5.122, 6.146, 7.092], [5.633, 6.75, 1.907], [6.078, 3.336, 9.829], [3.028, 4.583, 0.163], [8.794, 5.647, 9.009], [2.327, 2.708, 7.457], [0.823, 2.446, 7.485], [9.145, 6.946, 9.214], [2.196, 3.645, 2.326], [3.598, 5.148, 8.404], [0.244, 1.306, 6.807], [0.015, 9.369, 3.045], [7.318, 9.675, 5.607], [0.163, 5.145, 5.334], [2.854, 7.081, 9.814], [8.205, 8.268, 2.137], [4.44, 5.997, 1.661], [5.82, 7.691, 2.973], [5.632, 4.589, 0.067], [7.149, 8.204, 3.241], [9.6, 9.007, 2.049], [6.127, 6.437, 6.107], [4.435, 4.974, 0.687], [9.378, 3.397, 1.896]], "N": [[2.503, 3.239, 5.027], [6.872, 2.176, 5.627], [7.942, 1.114, 3.142], [5.671, 0.347, 1.432], [2.806, 0.884, 2.932], [3.259, 9.379, 8.034], [8.84, 9.341, 8.127], [0.935, 7.957, 7.127], [5.264, 0.346, 4.139], [8.389, 7.85, 10.15], [5.937, 9.6, 9.262], [3.309, 0.152, 10.34], [0.439, 1.626, 3.519], [9.612, 4.233, 1.123], [2.351, 6.445, 5.165], [0.854, 0.718, 0.856], [0.116, 3.326, 8.139], [3.075, 9.056, 5.283], [4.783, 8.014, 3.833], [9.299, 1.299, 6.624], [9.034, 3.414, 4.68], [2.217, 7.818, 2.72], [4.626, 7.121, 7.97], [0.684, 9.172, 9.638], [3.046, 4.159, 9.232], [8.333, 0.052, 0.208], [4.939, 2.642, 2.878], [2.1, 4.91, 2.896]], "Si": [[0.732, 6.844, 5.764], [4.72, 9.384, 4.91], [7.408, 0.294, 1.669], [10.155, 9.954, 0.432], [3.032, 7.714, 4.151], [2.373, 1.716, 0.068], [6.888, 0.765, 4.6], [8.832, 10.072, 6.596], [8.445, 2.738, 6.193], [9.342, 2.307, 3.381], [5.944, 3.668, 5.462], [10.265, 8.249, 8.443], [1.13, 0.351, 2.524], [8.967, 3.901, 8.172], [2.031, 2.329, 3.638], [4.535, 0.893, 2.69], [2.492, 9.122, 9.642], [2.142, 9.313, 6.709], [1.859, 4.867, 4.628], [5.074, 0.466, 10.207], [4.98, 8.89, 7.949], [7.723, 9.366, 9.472], [2.598, 6.386, 2.004]]}}, "notes_on_the_results": {"known_limit": "A later test found that the cells of amorphous C₄₉N₂₈Si₂₃ at 2.348 g/cm³ (a packing of 74) have partly unmixed. On average, C is 69% of the atoms in a cell's richer half and 25% in the other, where a random mix would give about 57% and 41%. The means over the cells may therefore depend on their size, and needn't be a uniform film's. "}, "run_times": ["melt and quenches on learned NEPs in LAMMPS, and an anneal on PET-MAD-S 1.6, 6 runs (100 atoms): 4,523 to 5,701 s each on 4 vCPUs (AMD EPYC).", "r²SCAN+rVV10 relaxation in VASP, 5 runs (100 atoms): 369 to 963 s each on 16 vCPUs (AMD EPYC).", "r²SCAN response to a field in VASP, with no result, 3 runs: 58 to 89 s each on 16 vCPUs (AMD EPYC).", "r²SCAN+rVV10 elastic constants in VASP, 5 runs (100 atoms): 768 to 1,051 s each on 16 vCPUs (AMD EPYC, Intel Xeon).", "HSE06 levels in VASP, 4 runs (100 atoms): 94 to 586 s each on 16 vCPUs (AMD EPYC).", "r²SCAN optical spectrum in VASP, 4 runs (100 atoms): 274 to 740 s each on 16 vCPUs (AMD EPYC, Intel Xeon).", "r²SCAN response to a field in VASP (100 atoms): 2,540 s on 16 vCPUs (AMD EPYC).", "r²SCAN+rVV10 force constants in VASP (100 atoms): 537 s on 16 vCPUs (AMD EPYC)."]}